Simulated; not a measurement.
{"formula": "Rb2PdI2Cl4", "space_group": "I4/mmm", "property": "effective masses", "method": {"name": "r²SCAN+rVV10 without spin–orbit coupling or phonons, as the bare bands' conductivity masses, averaged over each edge's carriers at 300 K", "program": "The DFT code and BoltzTraP2 26.3.1", "known_error": "In our tests against HSE06 with spin–orbit coupling, r²SCAN's mean masses were 8% off for the electrons of 12 semiconductors and 13% off for the holes of nine, which were mostly too light."}, "notes": ["A carrier's mass is the harmonic mean over directions.", "The distance to the next band is the least at one k-point, among the states within 0.1 eV of the edge.", "Spin–orbit coupling on its heavy atoms can change the masses markedly.", "Spin–orbit coupling splits a degenerate valence top, and can make the holes' density-of-states mass lighter.", "Coordinates of k are in the reciprocal axes of the conventional cell.", "The remaining notes are on the crystal's structure and ground state.", "With spin–orbit coupling a gap in r²SCAN+rVV10 is usually too narrow, so it needn't be nearer the real one than the gap without."], "caution": "The crystal's structure or ground state is in some doubt; see the notes after the results.", "structure": {"cell": {"a": 7.926, "c": 8.731}, "sites": [["Rb", "4d", 0, 0.5, 0.25], ["Pd", "2a", 0, 0, 0], ["I", "4e", 0, 0, 0.337], ["Cl", "8h", 0.2063, 0.2063, 0]], "relaxed_in": "r²SCAN+rVV10", "starting_structure": "a calculated one from the Open Quantum Materials Database"}, "values": {"electron_mass_mₑ": 0.18, "electron_masses_by_direction_mₑ": {"in the ab plane": 1.8, "along c": 0.063}, "electron_density_of_states_mass_mₑ": 0.53, "effective_density_of_conduction_states_at_300_K_per_cm3": 9.8e+18, "conduction_bottom_at": "zone-boundary point k = (0, 0, 1)", "distance_to_the_next_conduction_band_eV": 0.79, "hole_mass_mₑ": 1.2, "hole_masses_by_direction_mₑ": {"in the ab plane": 1.4, "along c": 0.98}, "hole_density_of_states_mass_mₑ": 4.4, "effective_density_of_valence_states_at_300_K_per_cm3": 2.3e+20, "valence_top_at": "Γ", "distance_to_the_next_valence_band_eV": 0.0}, "ground_state": {"method": "r²SCAN+rVV10", "program": "dft", "energy_above_hull_meV_per_atom": 4, "magnetic_order": "none"}, "notes_on_the_results": {"notes": ["Two bands meet at the valence top, to within 5 meV.", "The remaining notes are on the crystal's structure and ground state.", "In our tests on compounds of Rh, Ir, Pd, Pt or Au with oxygen or a halogen, so narrow a gap in r²SCAN+rVV10 was typically 45 to 65% narrower than HSE06's, which may itself be too wide."]}, "run_times": {"this_property": ["r²SCAN+rVV10 single point with band energies (9 atoms, 5×5×5 k-mesh, bands at 27 k-points): 17 s on 4 vCPUs (Intel Xeon).", "r²SCAN+rVV10 single point with band energies, 5 runs (9 atoms, 5×5×5 k-mesh): from 9 s (bands at 255 k-points) to 16 s (bands at 320 k-points) on 16 vCPUs (Intel Xeon), summing to 59 s.", "BoltzTraP2, band interpolation and Boltzmann transport (9 atoms, 4 bands, 649 irreducible k-points): 10 s on 4 vCPUs (AMD EPYC).", "Together these used 18 vCPU-minutes."]}}